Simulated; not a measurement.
{"reaction": "BH2(OEt) → BH2(OH) + C2H4", "what": "Loss of an alkene from OEt in ethoxyborane, in the gas", "ligands": {"OEt": "ethoxo", "OH": "hydroxo"}, "about": "Each species is calculated as one uncharged molecule in vacuum, in its lowest form found, whatever its form in a real solid, liquid or vapour. Molecules are chosen to fill series, and some have never been made.", "series": ["Loss of an alkene from OEt in MH2(OEt), in the gas", "Loss of an alkene from X in BH2X, in the gas", "Loss of an alkene from OEt in B(OEt)Z2, in the gas"], "method": {"program": "The DFT code, in Gaussian basis sets, with all electrons and scalar relativity (X2C).", "structures": "Shapes, conformers and spins were searched with the learned potential OrbMol-v2. The lowest few of each spin were then relaxed in PBE0-D3(BJ), which also gave the harmonic vibrations. That used x2c-TZVPPall on C and H, and the energies' basis on other atoms.", "energies": "Single points on those structures, each with a search for lower electronic states, in x2c-TZVPPall (quadruple zeta from K on) with added diffuse functions, and with no counterpoise correction. Open shells are unrestricted, and so is a singlet where that lowers it. Each species has the spin that is lowest in ωB97M-V, which is the main method. ωB97M(2) is a double hybrid.", "CCSD(T)": "On restricted Hartree–Fock orbitals, in x2c-TZVPPall, plus MP2's change on going to x2c-QZVPPall with added diffuse functions. Hf to Hg instead have cc-pwCVTZ-PP and cc-pwCVQZ-PP, with core potentials. The valence is correlated, with any shells just under it, and the rest is frozen. It isn't extrapolated to a complete basis.", "thermal_terms": "An ideal gas at 1 bar, of rigid rotors with PBE0-D3(BJ)'s unscaled harmonic vibrations. The entropy of modes under about 100 cm⁻¹ is damped by Grimme's formula. Only one conformer counts, so entropies and free energies of floppy molecules are rough. All the methods share these terms, and the spin–orbit shift.", "charges_and_bond_orders": "Intrinsic charges and spin populations come from the DFT code's own form of intrinsic atomic orbitals, and bond orders are Wiberg–Mayer indices in similar orbitals.", "spin_orbit_coupling": "Only degenerate radicals' first-order lowering is counted, from their PBE0 orbitals, or for a free atom from the DFT code's built-in PBE atom."}, "check_against_measurements": "This kind of step is unchecked, as the check had no such case. On 16 measured enthalpies of reductive elimination (of H2, CH4, SiH4 or a halogen, mostly from groups 13 and 14), ωB97M-V is off by a mean of 11 kJ/mol (3.7%), and passes the marks that were set beforehand.", "check_of_the_search": "Of 139 random reactions that were searched again, with 2.5 times the effort and other random starts, 0 of 263 species and 2 of 32 saddles came out over 4 kJ/mol lower. The largest fall in a barrier was 41 kJ/mol (13%). The reaction enthalpies moved by a mean of 0.1 kJ/mol (0.04%). That leaves out 1 whose repeat hadn't ended.", "products_less_reactants": {"enthalpy_at_298_K_kJ_per_mol": {"ωB97M-V": 64.0, "PBE0-D3(BJ)": 76.2, "r²SCAN-D4": 70.5, "ωB97M(2)": 65.6, "CCSD(T)": 59.0}, "agreement": "The 5 values agree on its sign. They span 17 kJ/mol, or 27% of ωB97M-V's.", "its_parts_kJ_per_mol": {"ωB97M-V electronic energy": 74.7, "spin–orbit shift": 0.0, "PBE0-D3(BJ) zero-point energy": -15.1, "heating to 298 K": 4.4}, "PBE0-D3(BJ)_entropy_at_298_K_J_per_mol_K": 147, "ωB97M-V_Gibbs_energy_at_1_bar_kJ_per_mol": {"298 K": 20, "500 K": -10, "700 K": -40}, "D3(BJ)_dispersion's_part_of_PBE0's_value_kJ_per_mol": 5.4}, "barrier": {"path": "One step, in the reactant's spin, in which a hydrogen moves from the alkyl group's second carbon to the ligand's donor atom, whose bond to that group breaks. No other mechanism was searched, and one may be faster.", "search": "It's the lowest found in 24 tries with the learned potential OrbMol-v2, refined in PBE0-D3(BJ). It was followed downhill to both sides in PBE0-D3(BJ) too.", "check_against_measurements": "This kind of step is unchecked, as the check had no such case. A check on 9 measured activation energies (of β-hydride elimination from alkyls of B, Al and Ga, and of the decay of SiH4, Si2H6 and GeH4) missed its marks, as only 5 gave a saddle in PBE0. With ωB97M-V added for such saddles, 9 of the same cases give one, and ωB97M-V is off by a mean of 10 kJ/mol (6.3%), and most on Si2H6, whose saddle lies under its products. Its changes between like molecules are 83% off, and too few are clear for a verdict.", "from_the_separate_reactants_to_the_saddle_without_tunnelling": {"enthalpy_at_298_K_kJ_per_mol": {"ωB97M-V": 264.6, "PBE0-D3(BJ)": 258.9, "r²SCAN-D4": 240.1, "ωB97M(2)": 268.6, "CCSD(T)": 270.8}, "agreement": "The 5 values agree on its sign. They span 31 kJ/mol, or 12% of ωB97M-V's.", "its_parts_kJ_per_mol": {"ωB97M-V electronic energy": 287.6, "spin–orbit shift": 0.0, "PBE0-D3(BJ) zero-point energy": -24.2, "heating to 298 K": 1.2}, "PBE0-D3(BJ)_entropy_at_298_K_J_per_mol_K": 7, "ωB97M-V_Gibbs_energy_at_1_bar_kJ_per_mol": {"298 K": 263, "500 K": 261, "700 K": 259}, "D3(BJ)_dispersion's_part_of_PBE0's_value_kJ_per_mol": 0.0}, "saddle_in_PBE0-D3(BJ)": {"imaginary_wavenumber_cm⁻¹": 1537, "breaking": [{"bond": "C–H", "length_Å": 1.311, "order": 0.46}, {"bond": "O–C", "length_Å": 2.055, "order": 0.38}], "forming": [{"bond": "O–H", "length_Å": 1.351, "order": 0.32}], "moving_hydrogen's_intrinsic_charge_e": 0.34, "centre's_intrinsic_charge_e": 0.13, "atoms_Å": "B 0.000 0.000 0.000; H 1.037 -0.296 -0.541; H -1.042 -0.483 -0.370; C 0.217 2.451 2.859; C -1.004 1.917 2.451; O 0.006 0.861 1.007; H 0.450 3.475 2.593; H 0.628 1.688 1.876; H 0.668 2.076 3.770; H -1.425 1.037 2.917; H -1.642 2.431 1.744"}}, "rates": {"method": "Transition-state theory for this one path, with no tunnelling or recrossing. It's capped where the step or its reverse would outrun the collisions of hard spheres 5 Å across. It's the forward rate alone, in the high-pressure limit, so a small molecule at a reactor's pressure can be far slower, and a surface far faster. The rates aren't checked against measurements, and an error of 10 kJ/mol changes one 8-fold at 300 °C. The methods share their entropies, whose error can be tenfold too, and isn't in the spread.", "200 °C": {"log10_of_the_rate_per_s": {"ωB97M-V": -15.9, "PBE0-D3(BJ)": -15.2, "r²SCAN-D4": -13.1, "ωB97M(2)": -16.3, "CCSD(T)": -16.5}, "spread_across_methods_in_powers_of_ten": 3.4, "in_ωB97M-V": {"set_by": "the saddle", "ΔH_kJ_per_mol": 266, "log10_of_the_prefactor_of_exp(−ΔH/RT)_per_s": 13.5}}, "300 °C": {"log10_of_the_rate_per_s": {"ωB97M-V": -10.7, "PBE0-D3(BJ)": -10.1, "r²SCAN-D4": -8.4, "ωB97M(2)": -11.0, "CCSD(T)": -11.2}, "spread_across_methods_in_powers_of_ten": 2.8, "in_ωB97M-V": {"set_by": "the saddle", "ΔH_kJ_per_mol": 266, "log10_of_the_prefactor_of_exp(−ΔH/RT)_per_s": 13.6}}, "400 °C": {"log10_of_the_rate_per_s": {"ωB97M-V": -7.0, "PBE0-D3(BJ)": -6.5, "r²SCAN-D4": -5.1, "ωB97M(2)": -7.3, "CCSD(T)": -7.5}, "spread_across_methods_in_powers_of_ten": 2.4, "in_ωB97M-V": {"set_by": "the saddle", "ΔH_kJ_per_mol": 267, "log10_of_the_prefactor_of_exp(−ΔH/RT)_per_s": 13.7}}}, "species": [{"species": "BH2(OEt)", "name": "ethoxyborane", "formula": "C2H7BO", "spin": "singlet", "starts_relaxed": {"by the learned potential": 32, "by DFT, until clearly higher": 1}, "in_PBE0-D3(BJ)": {"bonds_to_the_centre": [{"ligand": "H", "count": 2, "distances_Å": {"B–H": 1.196}, "bond_order": 0.97, "relaxed_force_constant_N_per_m": 373, "ligand's_intrinsic_charge_e": 0.01}, {"ligand": "OEt", "count": 1, "distances_Å": {"B–O": 1.338}, "bond_order": 1.31, "relaxed_force_constant_N_per_m": 709, "ligand's_intrinsic_charge_e": -0.13}], "angles_degrees": {"H–B–H": [123], "H–B–O": [117, 120]}, "centre's_charge_e": {"intrinsic": 0.15, "Bader": 2.05}, "dipole_moment_D": 1.76, "highest_filled_level_eV": -8.53, "orbital_gap_eV": 8.07, "zero_point_energy_kJ_per_mol": 242.4, "entropy_at_298_K_J_per_mol_K": 303, "strongest_harmonic_infrared_bands_[cm⁻¹,km/mol]": [[1380, 106], [1406, 92], [1441, 100], [2538, 114], [2645, 177]], "atoms_Å": "B 0.000 0.000 0.000; H 0.635 -0.488 -0.888; H -0.815 -0.617 0.634; C 0.513 2.376 2.401; C -0.454 1.975 1.316; O 0.231 1.289 0.276; H -0.004 2.950 3.172; H 1.316 2.991 1.993; H 0.957 1.496 2.869; H -1.249 1.335 1.712; H -0.916 2.857 0.866"}}, {"species": "BH2(OH)", "name": "hydroxyborane", "formula": "H3BO", "spin": "singlet", "starts_relaxed": {"by the learned potential": 24, "by DFT, until clearly higher": 3}, "in_PBE0-D3(BJ)": {"bonds_to_the_centre": [{"ligand": "H", "count": 2, "distances_Å": {"B–H": 1.195}, "bond_order": 0.97, "relaxed_force_constant_N_per_m": 376, "ligand's_intrinsic_charge_e": 0.01}, {"ligand": "OH", "count": 1, "distances_Å": {"B–O": 1.348}, "bond_order": 1.3, "relaxed_force_constant_N_per_m": 685, "ligand's_intrinsic_charge_e": -0.17}], "angles_degrees": {"H–B–H": [123], "H–B–O": [117, 121]}, "centre's_charge_e": {"intrinsic": 0.18, "Bader": 2.06}, "dipole_moment_D": 1.53, "highest_filled_level_eV": -8.88, "orbital_gap_eV": 8.33, "zero_point_energy_kJ_per_mol": 93.1, "entropy_at_298_K_J_per_mol_K": 230, "strongest_harmonic_infrared_bands_[cm⁻¹,km/mol]": [[782, 83], [1178, 116], [1383, 150], [2555, 102], [2657, 172]], "atoms_Å": "B 0.000 0.000 0.000; H 0.407 -1.119 -0.105; H -0.412 0.630 -0.935; O 0.020 0.541 1.235; H -0.316 1.438 1.266"}}, {"species": "C2H4", "name": "ethylene", "formula": "C2H4", "smiles": "C=C", "spin": "singlet"}], "run_times": ["search over shapes, conformers and spins, with the learned potential OrbMol-v2, 3 runs (5 to 11 atoms): 14 to 32 s each on 4 vCPUs (AMD EPYC).", "PBE0-D3(BJ) relaxations and vibrations, in the DFT code, 3 runs (5 to 11 atoms): 10 to 57 s each on 4 vCPUs (AMD EPYC).", "single points in four functionals, with PBE0's charges and bond orders, in the DFT code, 4 runs (5 to 11 atoms): 17 to 55 s each on 4 vCPUs (AMD EPYC).", "CCSD(T) in a triple-zeta basis, and MP2 in a quadruple-zeta one, in the DFT code, 2 runs (11 atoms): 25 to 28 s each on 8 vCPUs (AMD EPYC).", "CCSD(T) in a triple-zeta basis, and MP2 in a quadruple-zeta one, in the DFT code, 2 runs (5 to 6 atoms): 5 to 9 s each on 4 vCPUs (AMD EPYC).", "search for the saddle point, with the learned potential OrbMol-v2 (11 atoms): 141 s on 4 vCPUs (AMD EPYC).", "PBE0-D3(BJ) saddle search and vibrations, in the DFT code (11 atoms): 133 s on 4 vCPUs (AMD EPYC)."]}